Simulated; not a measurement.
{"formula": "C12H14Cl4N2Pt", "space_group": "P-1", "property": "relaxed structure and formation energy", "method": {"name": "r²SCAN+rVV10", "program": "dft", "known_error": "On molecular and organic crystals with hydrogen in our tests, none with a Hubbard U, it put 14 formation energies 0.1 eV per atom below their measured enthalpies, and made volumes 5% too small, on average. Its competing phases and elements may have used any of our builds. Put on one zero, their energies agreed within 0.13 meV per atom in nine of ten, but about one magnetic run in fifty ended in another state."}, "notes": ["A learned potential took the relaxation's first steps, and DFT finished it. No distortion of lower symmetry was looked for, except any that an order of spins or orbitals brings, so the crystal may be unstable against one.", "The values with spin–orbit coupling rest on a further run, with no atom moved. All the others leave it out.", "The hull is built from a list of measured and predicted phases of these elements, in the same method. Most of those were relaxed by a learned potential and then loosely by DFT, which in a few left the potential's cell as it was.", "In our tests the cohesive energies of 22 transition metals missed by 0.4 eV per atom on average, and a compound carries its elements' errors in proportion.", "The formation energy leaves out zero-point energy, which matters with so much hydrogen, and in our tests those of compounds rich in N–H bonds lay 0.06 to 0.19 eV per atom below their measured enthalpies.", "The cohesive energy is relative to free atoms, and not to free molecules.", "An organic compound can lie far above the hull and still keep, since its bonds change only over high barriers.", "The groups are judged by their atoms' distances, and leave out bonds to metals.", "A label such as H1 counts that element's sites, in the structure's order.", "The formation energy is relative to N₂ molecules, H₂ molecules, fcc Pt, graphite and Cl₂ molecules.", "Our list of phases has no other structure of this formula, so none was compared.", "In a crystal of molecules, the gap in r²SCAN+rVV10 was typically 35 to 45% narrower than by G₀W₀ in our tests.", "With spin–orbit coupling a gap in r²SCAN+rVV10 is usually too narrow, so it needn't be nearer the real one than the gap without."], "structure": {"cell": {"a": 6.965, "b": 7.363, "c": 8.014, "alpha": 96.44, "beta": 112.04, "gamma": 106.03}, "sites": [["N", "2i", 0.2624, 0.7641, 0.749], ["H", "2i", 0.0791, 0.5707, 0.1507], ["H", "2i", 0.1917, 0.9016, 0.5338], ["H", "2i", 0.2132, 0.2582, 0.58], ["H", "2i", 0.3237, 0.6152, 0.9547], ["H", "2i", 0.4288, 0.8384, 0.7941], ["H", "2i", 0.4437, 0.4735, 0.2919], ["H", "2i", 0.4528, 0.6777, 0.4336], ["Pt", "1a", 0, 0, 0], ["C", "2i", 0.026, 0.4614, 0.219], ["C", "2i", 0.1034, 0.2908, 0.46], ["C", "2i", 0.1205, 0.8008, 0.601], ["C", "2i", 0.1811, 0.4222, 0.3675], ["C", "2i", 0.1953, 0.6358, 0.8392], ["C", "2i", 0.4203, 0.5206, 0.4159], ["Cl", "2i", 0.2524, 0.2099, 0.9254], ["Cl", "2i", 0.2895, 0.9715, 0.2477]], "relaxed_in": "r²SCAN+rVV10", "before_relaxation": {"source": "a measured one from the Crystallography Open Database", "space_group": "P-1", "cell": {"a": 7.07, "b": 7.543, "c": 8.069, "alpha": 95.4, "beta": 112.43, "gamma": 107.75}, "sites": [["N", "2i", 0.2638, 0.7663, 0.7498], ["H", "2i", 0.0762, 0.554, 0.1633], ["H", "2i", 0.1813, 0.8928, 0.5423], ["H", "2i", 0.1992, 0.259, 0.5606], ["H", "2i", 0.2964, 0.6114, 0.9385], ["H", "2i", 0.4063, 0.829, 0.7906], ["H", "2i", 0.4478, 0.4869, 0.3097], ["H", "2i", 0.4561, 0.6618, 0.4437], ["Pt", "1a", 0, 0, 0], ["C", "2i", 0.0268, 0.4593, 0.2227], ["C", "2i", 0.0998, 0.287, 0.4581], ["C", "2i", 0.1255, 0.8039, 0.6038], ["C", "2i", 0.1796, 0.4206, 0.3682], ["C", "2i", 0.1933, 0.6366, 0.8363], ["C", "2i", 0.4215, 0.5218, 0.4182], ["Cl", "2i", 0.2541, 0.2141, 0.9304], ["Cl", "2i", 0.2855, 0.9686, 0.2442]]}}, "values": {"formation_energy_eV_per_atom": -0.227, "energy_above_hull_meV_per_atom": 154, "cohesive_energy_eV_per_atom": 4.66, "band_gap_eV": 2.19, "gap_is_direct": false, "least_direct_gap_eV": 2.2, "density_g_per_cm3": 2.45, "volume_Å3_per_atom": 10.76, "magnetic_order": "none", "formation_energy_with_spin_orbit_eV_per_atom": -0.225, "band_gap_with_spin_orbit_eV": 1.92, "least_direct_gap_with_spin_orbit_eV": 1.94, "covalent_groups_of_non_metals_per_formula_unit": {"C12H14N2": 1}, "dimensions_of_bonding": 0, "is_polar": false, "nearest_neighbours_Å": {"N–H": 1.03, "H–C": 1.08, "C–C": 1.37, "H–Cl": 2.24, "Pt–Cl": 2.31}, "neighbours": {"N": "1 H at 1.03 Å and 2 C at 1.34 Å (C–N–C 122°)", "H1, H2, H3, H4, H6 and H7": "1 C at 1.08 to 1.10 Å", "H5": "1 N at 1.03 Å, facing 1 Cl at 2.24 Å (N–H···Cl 151°)", "Pt": "4 Cl (2 at 2.31 and 2 at 2.32 Å) [PtCl₄ square]", "C1 and C2": "1 H at 1.08 Å and 2 C at 1.37 to 1.40 Å (C–C–C 120°)", "C3 and C5": "1 H at 1.08 Å, 1 N at 1.34 Å and 1 C at 1.37 to 1.38 Å (N–C–C 120°)", "C4": "3 C (2 at 1.40 and 1 at 1.50 Å)", "C6": "2 H at 1.10 Å (106° apart) and 2 C at 1.50 and 1.52 Å (C–C–C 115°)", "Cl1": "1 Pt at 2.31 Å", "Cl2": "1 H at 2.24 Å (bonded to another atom) and 1 Pt at 2.32 Å"}, "lowest_mixture_of_other_formulas": [{"formula": "C", "share_of_atoms": 0.318}, {"formula": "(NH4)2PtCl6", "space_group": "P2_1/c", "share_of_atoms": 0.258, "formation_energy_eV_per_atom": -0.754, "structure_is_by_analogy": true}, {"formula": "CH4", "space_group": "I-43m", "share_of_atoms": 0.227, "formation_energy_eV_per_atom": -0.258, "structure_is_from": "the Materials Project"}, {"formula": "NH4Cl", "space_group": "P-43m", "share_of_atoms": 0.182, "formation_energy_eV_per_atom": -0.706, "structure_is_from": "the Materials Project"}, {"formula": "Pt", "share_of_atoms": 0.015}], "energy_above_that_mixture_meV_per_atom": 154}, "measured": ["Measured at 173 K: a = 7.070 Å, b = 7.543 Å, c = 8.069 Å, α = 95.40°, β = 112.43° and γ = 107.75° (Adams et al., Crystal Growth & Design, 2006; COD 4504596). The relaxed volume is 3.4% smaller. In the measured cell, the relaxed fractional coordinates put every atom but H within 0.05 Å of its measured place, and every H within 0.18 Å. A measured place of H is often rough, above all where it was found with X-rays, which hardly see H and put it too near the atom that it is bonded to.", "Measured: volume 11.15 Å³/atom (173 K, diffraction)."], "notes_on_the_results": {"notes": ["The strongest bonds, judged by their lengths, form separate C₁₂H₁₄N₂ and PtCl₄ groups, and the shortest contact between those is H–H at 2.22 Å. That joins two of one kind of part, and not parts of different kinds. Between atoms other than H it is N–Cl at 3.18 Å.", "No moments survive from a start with parallel spins.", "The band gap is indirect, from the zone-boundary point k = (0, 0.5, −0.5) to Γ. The least direct gap lies at Γ. Here k is in the reciprocal axes of the conventional cell."]}, "run_times": {"relaxation_and_ground_state": ["The learned potential PET-MAD, first guess at the structure, which DFT may not use (33 atoms): 26 s on 4 vCPUs (AMD EPYC).", "r²SCAN+rVV10 single point, 2 runs (33 atoms): 6 s (3×3×3 k-mesh) and 11 s (36 k-points, spin-polarised) on 16 vCPUs (AMD EPYC).", "r²SCAN+rVV10 relaxation, 2 runs (33 atoms): 13 s (120 k-points, 2 steps) and 20 s (36 k-points, 13 steps) on 16 vCPUs (AMD EPYC).", "r²SCAN+rVV10 single point with band energies, 2 runs (33 atoms, 36 k-points): 9 s (bands at 51 k-points) and 11 s (bands at 144 k-points) on 16 vCPUs (AMD EPYC).", "r²SCAN+rVV10+SOC single point with band energies, 2 runs (33 atoms, 3×3×3 k-mesh): 13 s (bands at 13 k-points) and 14 s (with a search for the band edges over many further k-points) on 16 vCPUs (AMD EPYC).", "Together these used 28 vCPU-minutes."]}}